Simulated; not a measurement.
{"step": "Hf(NH2)Br4* → Hf(NH2)Br3* + Br*", "face": "HfN(100)", "about": "Part of a network of reactions for the thermal atomic layer deposition of HfN on itself. The slab was cut from the crystal at rev-vdW-DF2's lattice (a = 4.529 Å), and is 6.9 Å thick, with its lowest 50% of atoms held and Hf and N outermost. In rev-vdW-DF2 it had the lowest surface energy of 6 endings with the film's own formula, of 6 low-index faces that aren't polar, each in its smallest cell. In rev-vdW-DF2's tests of this slab with Cl, CO and an adatom, a finer k-mesh than the energies' moved an energy of adsorption by up to 0.02 eV (1.1%), a wider cell (where the site was the same) by 0.01 eV (0.6%), and more held layers by 0.07 eV (3.0%), where the percentages are of those energies' mean size. Its low work function can bring the program's warning of density in the vacuum, but 7.5 Å more vacuum moved the energies of NH₃, NH₂ and Br by at most 0.001 eV (0.1% of their binding). Vibrations are taken on a rigid slab, so by the reduced mass the stretch of a bond to one of its N, other than H's, can be a quarter or more too low.", "method": "Plane-wave PAW DFT in our DFT code. rev-vdW-DF2 made the structures and vibrations, from starts that learned potentials proposed, and r²SCAN+rVV10, optB88-vdW and RPBE are single points on those structures. optB88-vdW is close kin to rev-vdW-DF2, so their agreement shows little, and RPBE has no dispersion, so it binds large fragments too weakly. A star marks what is adsorbed. Each fragment is alone in its cell on a clean face, where a film that grows is crowded and rough. Energies are electronic, with no zero-point energy unless they say so. The slab is Hf40N40, with its lowest 40 atoms held, in a cell of 1.03 nm² by 25 Å, with a dipole correction. Its k-mesh is 2×2 shifted for structures and 3×3 for energies, which are extrapolated from a Gaussian smearing of 0.2 eV. Each energy had a search for lower electronic states. rev-vdW-DF2's also tested for a magnet, and the other methods have spin only where it found one. Wavenumbers are with the slab held still, so by the reduced mass the stretch of a bond to one of its atoms is too low, by up to about half where that atom is much the lighter. Reactants and products are each at their lowest found, and apart, from runs that aren't among those timed here. Atoms count as bonded within 1.22 times the sum of their covalent radii plus 0.1 Å, and hollows of different stacking aren't told apart.", "search": "The learned potential PET-MAD began 18 scans and 40 guesses with the bonds half made, and refined the lowest, which it also tried at 24 other places. Another learned potential climbed from 32 copies of the lowest tops. DFT tried 1 of the lowest paths, and a lower one may exist. Moves between sites and conformers are taken to be faster than the step. One calculator jumped between all these structures, which is the likely cause of any warning on its trajectory's energy.", "known_errors": ["Against 15 barriers of small molecules on Ru, Rh, Ir and NiAl, derived from measurements (three are those of functionals that match molecular beams, one of them RPBE), the mean absolute error was 0.41 eV (46% of the mean size) in rev-vdW-DF2, 0.50 (55%) in r²SCAN+rVV10, 0.35 (39%) in optB88-vdW and 0.16 (18%) in RPBE. On average rev-vdW-DF2 put the 7 from the gas 0.56 eV (77%) too low, the 5 splittings on the surface 0.29 eV (31%) too low and the 3 recombinations 0.28 eV (22%) too high. In rev-vdW-DF2, 29 differences between them of over 0.2 eV (0.87 on average) were 58% off, and 86% had the right sign. So rev-vdW-DF2 missed our pass mark (0.2 eV and 25%, with differences under 50% off and 85% right in sign). RPBE met it. Trends between faces are barely tested. No measured case had a halogen, a precursor or a large ligand, or was on Mo or a silicide.", "In all 26 whole reactions that were checked against tabulated enthalpies (of metal halides, carbonyls and RuO₄), all four methods put the way from the gaseous precursor to the film too far uphill, by a mean 1.6 to 1.9 eV a molecule (47% to 57% of the mean size). Their spread doesn't show this error, and how it's shared among the steps is unknown.", "A random 162 steps were searched again on PET-MAD alone, about three times as hard and from another seed. In rev-vdW-DF2 its top was over 0.1 eV lower (about 14% of a typical barrier) in 24, and that much higher in 11. Only 10 of the lower ones were converged saddles that lead to the products, and those were at most 0.5 eV lower.", "As a test of the program alone, VASP made r²SCAN+rVV10 single points on the same structures for 1099 steps of smaller fragments without spin. Its barriers differed from our DFT code's by a mean 0.004 eV (0.6% of their mean size), and by at most 0.03."], "outcome": "The top is a saddle that was converged on DFT's forces, with a negative curvature along its mode. DFT relaxations from its two sides gave the structures before and after it. Those could stop at 0.05 eV/Å, so either may be a shelf and no true minimum.", "top_above_the_reactants_eV": {"rev-vdW-DF2": 0.48, "r²SCAN+rVV10": 0.5, "optB88-vdW": 0.46, "RPBE": 0.5, "range": "0.04 eV, 8% of their mean size (0.04 eV without RPBE)"}, "reaction_energy_eV": {"rev-vdW-DF2": -0.61, "r²SCAN+rVV10": -0.69, "optB88-vdW": -0.63, "RPBE": -0.58, "range": "0.11 eV, 18% of their mean size (0.08 eV without RPBE)", "signs": "agree"}, "rates": {"about": "By transition-state theory, at kT/h over the highest in free energy of the top and the two sides, with no tunnelling, diffusion or count of equivalent paths. Where two fragments meet, a constant is per site, and is to be multiplied by both coverages. The adsorbate's atoms vibrate harmonically on a rigid slab, with imaginary modes and those under 50 cm⁻¹ raised to that, which understates the entropy of what is loosely bound.", "°C": [200, 300, 400], "forward": {"rev-vdW-DF2_zero_point_change_to_the_top_eV": -0.01, "rev-vdW-DF2_prefactor_over_the_top_at_300_°C_per_s": "2.7e+12", "log10_rate_constant_per_s": {"rev-vdW-DF2": [7.4, 8.3, 8.9], "r²SCAN+rVV10": [7.2, 8.1, 8.8], "optB88-vdW": [7.6, 8.5, 9.1], "RPBE": [7.1, 8.1, 8.7], "range": [0.5, 0.4, 0.4], "range_without_RPBE": [0.4, 0.4, 0.3]}}, "backward": {"rev-vdW-DF2_zero_point_change_to_the_top_eV": 0.0, "rev-vdW-DF2_prefactor_over_the_top_at_300_°C_per_s": "1.9e+12", "log10_rate_constant_per_s": {"rev-vdW-DF2": [0.7, 2.7, 4.1], "r²SCAN+rVV10": [-0.4, 1.9, 3.4], "optB88-vdW": [0.8, 2.8, 4.2], "RPBE": [0.8, 2.8, 4.2], "range": [1.2, 0.9, 0.8], "range_without_RPBE": [1.2, 0.9, 0.8]}}}, "in_rev-vdW-DF2": {"apart": {"Hf(NH2)Br4*": "Hf to 4 Hf and 1 N; Br to 1 Hf (×3); N to 1 Hf", "Hf(NH2)Br3*": "Hf to 4 Hf and 1 N; Br to 1 Hf (×3); N to 1 Hf", "Br*": "Br to 1 Hf"}, "along_the_path": {"before": {"eV_against_the_top_on_the_structures_mesh": -0.47, "parting_Hf1–Br2_Å": 2.68, "bonded": "Hf to 4 Hf and 1 N; Br to 1 Hf (×3); N to 1 Hf"}, "top": {"eV_against_the_top_on_the_structures_mesh": 0.0, "parting_Hf1–Br2_Å": 3.43, "bonded": "Hf to 4 Hf and 1 N; Br to 2 Hf; Br to 1 Hf (×2); N to 1 Hf"}, "after": {"eV_against_the_top_on_the_structures_mesh": -0.95, "parting_Hf1–Br2_Å": 5.68, "bonded": "Hf to 4 Hf and 1 N; Br to 1 Hf (×4); N to 1 Hf"}}, "at_the_top": {"bonds_to_the_slab_Å": {"Hf1–N(s)": [2.28], "Hf1–Hf(s)": [3.19, 3.25, 3.35, 3.43], "Br2–Hf(s)": [2.88, 2.92], "Br3–Hf(s)": [2.73], "Br4–Hf(s)": [2.71], "N6–Hf(s)": [2.24]}, "own_bonds_Å": {"Hf1–Br3": 2.65, "Hf1–Br4": 2.74, "Hf1–Br5": 2.55, "Hf1–N6": 2.19, "N6–H7": 1.03, "N6–H8": 1.03}, "bader_charge_e": -1.26, "bader_charges_e": {"Hf1": 1.9, "Br2": -0.67, "Br3": -0.62, "Br4": -0.66, "Br5": -0.61, "N6": -1.33, "H7": 0.37, "H8": 0.36}, "work_function_eV": {"clean": 2.87, "with_it": 4.49}, "d_band_centre_of_the_bonded_atoms_when_clean_eV": 1.44, "largest_move_of_a_slab_atom_Å": 0.17, "wavenumbers_cm-1": "29i 40 44 50 67 71 77 91 105 130 137 143 159 165 180 219 399 454 495 661 719 1480 3332 3408", "structure_Å": "Hf1 0.00 0.00 2.37; Br2 2.41 2.43 2.43; Br3 -1.17 -2.36 2.69; Br4 -2.48 1.12 2.68; Br5 0.39 0.58 4.82; N6 1.90 -1.09 2.25; H7 2.63 -0.52 2.70; H8 1.89 -1.99 2.76; Hf(s) 1.93 -1.15 0.01; Hf(s) -1.16 -2.16 -0.03; Hf(s) 0.93 1.94 0.01; Hf(s) -2.17 0.92 -0.01; N(s) -0.12 -0.13 0.10; Hf(s) 3.89 2.90 -0.04"}}, "run_times": ["a search for a fragment's poses with the learned potential PET-MAD (88 atoms): 329 s on 16 vCPUs (AMD EPYC).", "a search for a step's saddles with the learned potential PET-MAD (88 atoms): 566 s on 16 vCPUs (AMD EPYC).", "rev-vdW-DF2 search for a saddle and its ends in our DFT code, with the learned potential PET-MAD choosing the steps (88 atoms): 519 s on 16 vCPUs (AMD EPYC).", "rev-vdW-DF2 relaxation of a slab in our DFT code (80 atoms): 41 s on 16 vCPUs (AMD EPYC).", "rev-vdW-DF2 single point on a slab in our DFT code, with a search for lower electronic states, 3 runs (80 to 88 atoms): 50 to 767 s each on 16 vCPUs (AMD EPYC, Intel Xeon).", "r²SCAN+rVV10 single point on a slab in our DFT code, with a search for lower electronic states, 2 runs (80 to 88 atoms): 185 to 573 s each on 16 vCPUs (AMD EPYC, Intel Xeon).", "optB88-vdW single point on a slab in our DFT code, with a search for lower electronic states, 2 runs (80 to 88 atoms): 68 to 140 s each on 16 vCPUs (AMD EPYC, Intel Xeon).", "RPBE single point on a slab in our DFT code, with a search for lower electronic states, 2 runs (80 to 88 atoms): 60 to 66 s each on 16 vCPUs (AMD EPYC).", "searches for saddles and their ends with a learned potential, and not DFT (88 atoms): 24 s on one shared H100.", "rev-vdW-DF2 force constants of an adsorbate by finite differences in our DFT code, 2 runs (88 atoms): 554 to 634 s each on 16 vCPUs (AMD EPYC, Intel Xeon)."]}